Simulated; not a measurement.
{"formula": "VSn2", "space_group": "Fddd", "property": "relaxed structure and formation energy", "method": {"name": "r²SCAN", "program": "dft", "known_error": "On magnetic metals in our tests, it missed measured formation enthalpies by 0.08 eV per atom and volumes by 2% on average. Its competing phases and elements may have used one too. Put on one zero, their energies agreed within 0.13 meV per atom in nine of ten, but about one magnetic run in fifty ended in another state."}, "notes": ["A learned potential took the relaxation's first steps, and DFT finished it. No distortion of lower symmetry was looked for, except any that an order of spins or orbitals brings, so the crystal may be unstable against one.", "The values with spin–orbit coupling rest on a further run, with no atom moved and the spins started along c. All the others leave it out.", "The hull is built from a list of measured and predicted phases of these elements, in the same method. Most of those were relaxed by a learned potential and then loosely by DFT, which in a few left the potential's cell as it was.", "In our tests the cohesive energies of 22 transition metals missed by 0.4 eV per atom on average, and a compound carries its elements' errors in proportion.", "The states at the Fermi level are averaged over about 0.1 eV.", "A label such as Sn1 counts that element's sites, in the structure's order.", "The formation energy is relative to bcc V and grey Sn.", "r²SCAN puts grey tin, the reference for Sn, about 0.1 eV per atom too far below white tin, the metal (against the real difference in Mehl et al., arXiv:2010.07168). So a metal's formation energy can be about 0.1 eV too high for each Sn atom, as our fit to measured intermetallics also finds, with a wide scatter. That changes its energy above the hull only where elemental Sn is a competing phase.", "r²SCAN can give a metal moments that are too large, or that the real one lacks, and can choose the wrong order.", "r²SCAN's large moments on V made several metals' volumes over 5% too large in our tests."], "caution": "Some of these results are doubtful; see the notes after them.", "values": {"formation_energy_eV_per_atom": -0.047, "energy_above_hull_meV_per_atom": 38, "cohesive_energy_eV_per_atom": 3.78, "band_gap_eV": 0.0, "states_at_fermi_level_per_eV_per_atom": 0.47, "unenhanced_sommerfeld_coefficient_mJ_per_K2_per_mol_of_atoms": 1.11, "density_g_per_cm3": 7.71, "volume_Å3_per_atom": 20.71, "magnetic_order": "antiferromagnetic", "kind_of_order_is_decided_in_this_method": true, "net_moment_μB_per_formula_unit": 0.0, "formation_energy_with_spin_orbit_eV_per_atom": -0.045, "band_gap_with_spin_orbit_eV": 0.0, "states_at_fermi_level_with_spin_orbit_per_eV_per_atom": 0.47, "dimensions_of_bonding": 3, "is_polar": false, "nearest_neighbours_Å": {"V–V": 2.77, "V–Sn": 2.81}, "neighbours": {"V": "2 V at 2.77 Å and 8 Sn (2 at 2.81, 4 at 2.87 and 2 at 2.88 Å)", "Sn1": "4 V (2 at 2.81 and 2 at 2.87 Å) and 11 Sn at 3.18 to 3.57 Å", "Sn2": "4 V (2 at 2.87 and 2 at 2.88 Å) and 11 Sn at 3.11 to 3.57 Å"}, "lowest_mixture_of_other_formulas": [{"formula": "V2Sn", "space_group": "I4/mmm", "share_of_atoms": 0.5, "formation_energy_eV_per_atom": -0.17, "structure_is_from": "OQMD"}, {"formula": "Sn", "share_of_atoms": 0.5}], "energy_above_that_mixture_meV_per_atom": 38}, "measured": ["Measured at an unlisted temperature: a = 5.485 Å, b = 9.488 Å and c = 18.667 Å (Wölpl and Jeitschko, Journal of Alloys and Compounds 210, 185, 1994; COD 1528218). The relaxed volume is 2.3% larger. In the measured cell, the relaxed fractional coordinates put every atom within 0.02 Å of its measured place.", "Measured: volume 20.24 Å³/atom (diffraction)."], "structure": {"origin_choice": 2, "cell": {"a": 5.513, "b": 9.616, "c": 18.751}, "sites": [["V", "16g", 0.125, 0.125, 0.2521], ["Sn", "16f", 0.125, 0.2904, 0.125], ["Sn", "16g", 0.125, 0.125, 0.5421]], "relaxed_in": "r²SCAN", "before_relaxation": {"source": "a measured one from the Crystallography Open Database", "space_group": "Fddd", "origin_choice": 2, "cell": {"a": 5.485, "b": 9.488, "c": 18.667}, "sites": [["V", "16g", 0.125, 0.125, 0.2525], ["Sn", "16f", 0.125, 0.2914, 0.125], ["Sn", "16g", 0.125, 0.125, 0.5415]]}}, "notes_on_the_results": {"notes": ["Learned potentials relaxed some other structures of this formula and put them higher, and DFT didn't calculate them, so one may still be lower. The nearest is in space group I4/mcm, and is estimated to lie about 25 meV per atom higher.", "The relaxed crystal is itself among the listed phases, one from the Materials Project, and the Materials Project or the COD lists a sample in its space group.", "In its magnetic order, a distortion strains the crystal by up to 0.4% and shifts atoms by up to 0.06 Å, which is averaged out in the structure that is given."]}, "run_times": {"relaxation_and_ground_state": ["r²SCAN single point, 11 runs (12 atoms): from 11 s (135 k-points, light settings) to 41 s (160 k-points, spin-polarised, light settings) on 4 vCPUs (AMD EPYC), summing to 4.6 min.", "r²SCAN single point, 15 runs (spin-polarised): from 10 s (12 atoms, 135 k-points, light settings) to 71 s (24 atoms, 200 k-points) on 16 vCPUs (AMD EPYC), summing to 5.3 min.", "r²SCAN relaxation, 3 runs (spin-polarised): from 14 s (12 atoms, 189 k-points, 5 steps) to 86 s (24 atoms, 96 k-points, 10 steps) on 16 vCPUs (AMD EPYC), summing to 2.0 min.", "r²SCAN single point, 2 runs (spin-polarised, light settings): 2.8 min (12 atoms, 135 k-points) and 5.3 min (24 atoms, 80 k-points) on 16 vCPUs (AMD EPYC).", "r²SCAN single point with band energies (24 atoms, 200 k-points, bands at 283 k-points, spin-polarised): 2.4 min on 16 vCPUs (AMD EPYC).", "r²SCAN single point with density of states (24 atoms, 48 k-points, 384-point k-mesh for the density of states, spin-polarised): 91 s on 16 vCPUs (AMD EPYC).", "r²SCAN+SOC single point with density of states (24 atoms, 48 k-points, 384-point k-mesh for the density of states): 30 min on 16 vCPUs (AMD EPYC).", "Together these used 13 vCPU-hours."]}}